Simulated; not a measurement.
{"material": "amorphous SiO₂/largely crystalline HfO₂ with an oxide layer of 75% Sr and 25% La", "family": "dipole layers between amorphous silica and largely crystalline hafnia", "design": {"dopant": "La", "codopant": "Sr", "share": 75}, "added_cations_1e14_per_cm2": {"La": 1.81, "Sr": 5.44}, "method": "Learned potentials made this structure. NEP89 quenched the two films, and PET-MAD relaxed them, and then, with every mass set to 25 u, melted the middle of the stack at 5000 K, held it at 3200 K for 4.5 ps, cooled it to 1400 K in 9 ps and then to 100 K, and relaxed it. r²SCAN at 500 eV (PAW, Γ point, dipole correction) then relaxed it for up to 12 steps, towards 0.12 eV/Å. Atoms tagged 0 stayed where the potentials put them, and those tagged 2 moved as one body. The undoped stacks' and crystalline oxides' values were calculated beforehand in the DFT code, with the same PAW files. A threshold shift is the vacuum step of a blank, which is the same stack with a layer of HfO₂, less this stack's.", "check_against_measurements": "This method missed its check: for six elements, differences between mean shifts were 0.32 V off, where 0.25 was allowed and predicting no change gives 0.44. That supports a large change's direction, and not its size. The other quantities are unchecked. Measured with Sr alone, in other stacks: the most negative of five caps of unknown dose (Kirsch et al., Applied Physics Letters, 2008), whose shifts were 0.25 to 0.6 V in size (Sivasubramani et al., VLSI Symposium 2007).", "limits": "There is no silicon channel, gate metal or fixed charge, and the layer was put at the interface by hand. The potentials have no explicit long-range electrostatics. PET-MAD's energies favour large dipoles more than r²SCAN's do, so it probably exaggerates differences between layers. The slab's free faces can set its gap. The melt's height is fixed by an assumed volume for each oxide, which the added thickness mostly repeats.", "note": "This is one small glass. Its step scatters from glass to glass by 0.6 to 1.2 V, depending on the layer, so only the mean of many is a prediction. A state's shares are as the DFT code divides it among the atoms, and another division would give other shares.", "zero_of_the_shifts": "The blank only adds HfO₂ to HfO₂, which should shift nothing, yet its vacuum step lies 0.26 ± 0.05 V from that of the stack with no layer, for an unknown cause. So the zero of these shifts is unsure by about that much, and those from the blank were mostly more negative than the measured ones.", "threshold_shift_of_all_cells_V": {"mean": -1.017, "standard_error": 0.077, "cells": 128, "mean_from_the_stack_with_no_layer": -0.752}, "r2SCAN": {"vacuum_step_hafnia_less_silica_eV": -0.434, "slab_gap_eV": 4.306, "highest_filled_state_shares": {"O": 0.94, "Si": 0.02, "Hf": 0.0, "Sr": 0.01, "La": 0.02}, "lowest_empty_state_shares": {"O": 0.53, "Si": 0.05, "Hf": 0.23, "Sr": 0.09, "La": 0.1}, "threshold_shift_V": -0.955, "largest_force_left_eV_per_angstrom": 0.222, "dopants": {"La": {"effective_coordination_number": 6.29, "oxygen_bond_angstrom": 2.502, "share_of_its_oxygens_on_Si": 0.64, "share_of_its_oxygens_on_Hf": 0.36}, "Sr": {"effective_coordination_number": 5.4, "oxygen_bond_angstrom": 2.55, "share_of_its_oxygens_on_Si": 0.6, "share_of_its_oxygens_on_Hf": 0.47}}, "Si_O_Si_bridges": 41, "oxygens_on_one_Si": 14, "O_O_bonds": 0}, "structure_from_the_learned_potentials": {"cell_angstrom": [10.5, 10.5, 29.0], "elements": "O O O Si O O Si Si O O O O O O Si O O Si Si O O O Si O O Si Si Si Si O O O Si Si O O O O O O O O O Si O Si O O O O O O Si Si Si O Si O Si O Si O O Si O Si Si O O O O O O O Hf O O O Hf O O O Hf O O O O Hf Hf Hf O Hf Hf Hf O Hf Hf O Hf O Hf Hf O O O Hf Hf O O O O O Hf O O O Hf O O O Hf Hf O Hf O Hf Hf O O O O O O O O O Hf O O O O O O O Sr Sr O La O Sr Sr O Sr Sr O O O O O O La", "tags": "00101011101100111000011000001111010101111000110011001100011111110000110021212221121112122211212111211121221221111212221222212111111222112222121211111111111111111", "positions_angstrom": [[1.993, 1.491, 8.818], [4.124, 2.274, 7.421], [0.45, 1.559, 13.734], [9.264, 4.665, 5.897], [8.698, 9.001, 10.105], [5.684, 2.677, 5.39], [5.0, 8.925, 9.038], [3.744, 4.726, 10.804], [8.048, 0.926, 10.18], [8.797, 4.752, 7.451], [7.344, 8.52, 12.414], [0.532, 5.771, 9.612], [2.145, 7.383, 7.881], [10.11, 0.345, 8.573], [6.057, 6.234, 9.35], [8.177, 8.218, 14.935], [3.39, 3.462, 9.775], [0.971, 0.713, 7.81], [4.201, 2.12, 5.815], [4.209, 0.537, 5.453], [8.827, 8.846, 5.906], [4.35, 4.068, 12.135], [8.681, 10.343, 9.172], [0.707, 1.694, 6.528], [6.186, 9.282, 5.886], [2.077, 8.446, 6.648], [9.853, 7.606, 6.216], [4.667, 9.713, 6.274], [5.31, 2.893, 12.772], [2.856, 8.111, 12.235], [7.142, 6.86, 10.399], [6.634, 4.912, 8.648], [0.854, 7.152, 8.846], [7.879, 2.28, 11.023], [7.365, 2.613, 7.52], [4.732, 5.776, 10.135], [4.688, 10.034, 7.862], [3.608, 8.777, 9.783], [0.065, 6.345, 12.307], [1.087, 8.243, 10.069], [2.124, 10.322, 11.431], [10.065, 7.369, 7.842], [2.804, 2.816, 5.242], [7.881, 3.848, 8.438], [4.285, 1.629, 12.929], [9.346, 1.338, 13.709], [1.689, 9.894, 7.253], [1.978, 3.761, 7.519], [0.36, 3.895, 11.587], [5.57, 7.504, 8.422], [3.549, 8.567, 5.973], [7.71, 10.076, 7.91], [2.41, 8.842, 10.858], [0.782, 5.392, 11.212], [2.926, 2.761, 8.388], [8.186, 3.61, 5.224], [1.425, 3.113, 6.134], [6.068, 9.302, 10.23], [7.652, 9.275, 13.869], [6.34, 10.137, 14.254], [7.34, 8.423, 10.811], [6.377, 2.556, 11.526], [8.968, 10.256, 13.461], [2.361, 8.746, 15.937], [9.304, 6.249, 5.48], [7.235, 2.443, 5.898], [7.643, 9.903, 6.299], [7.726, 0.898, 5.607], [8.356, 3.417, 9.925], [2.422, 5.473, 11.263], [0.268, 4.088, 5.563], [0.856, 7.983, 5.665], [8.293, 4.777, 23.724], [10.023, 8.192, 20.066], [1.749, 3.024, 23.348], [7.696, 5.839, 17.123], [8.291, 1.277, 23.72], [0.277, 10.025, 21.963], [9.664, 8.274, 22.249], [1.906, 1.076, 19.445], [2.01, 9.329, 17.424], [0.275, 3.026, 21.961], [3.567, 8.219, 18.431], [4.569, 10.051, 18.28], [9.935, 4.748, 20.091], [3.0, 10.032, 21.765], [10.02, 10.314, 18.013], [1.749, 10.025, 23.35], [1.75, 6.523, 23.344], [7.0, 6.524, 23.352], [2.216, 3.149, 18.137], [0.876, 3.009, 19.713], [4.416, 8.277, 22.246], [0.683, 9.913, 19.589], [3.044, 8.277, 23.716], [6.156, 10.037, 19.571], [6.168, 6.599, 19.849], [4.769, 4.725, 20.179], [6.996, 3.024, 23.349], [4.762, 8.267, 20.16], [6.162, 3.03, 19.743], [8.713, 4.659, 18.293], [0.601, 1.276, 23.776], [2.319, 6.496, 18.228], [3.044, 4.774, 23.714], [9.663, 1.275, 22.249], [8.675, 1.277, 18.571], [5.852, 8.278, 23.776], [5.525, 3.024, 21.958], [3.25, 1.401, 16.381], [9.997, 1.272, 20.177], [3.815, 8.043, 16.221], [3.567, 1.411, 18.31], [3.002, 6.526, 21.76], [7.153, 8.224, 19.35], [5.528, 6.526, 21.962], [4.411, 1.274, 22.249], [0.602, 4.778, 23.774], [10.387, 6.056, 17.893], [8.251, 10.025, 21.765], [6.999, 10.025, 23.348], [9.661, 4.775, 22.249], [8.294, 8.275, 23.722], [3.492, 4.745, 18.543], [0.603, 8.272, 23.775], [0.835, 6.539, 19.727], [1.413, 5.77, 16.426], [7.241, 1.267, 20.024], [6.02, 3.405, 14.113], [7.528, 2.931, 18.047], [4.856, 3.085, 18.161], [8.25, 6.525, 21.766], [0.278, 6.524, 21.954], [5.851, 4.775, 23.773], [4.774, 1.369, 20.102], [1.936, 4.769, 19.965], [4.414, 4.775, 22.244], [5.85, 1.274, 23.775], [2.997, 3.02, 21.761], [3.042, 1.276, 23.724], [10.087, 2.904, 18.1], [8.247, 3.028, 21.764], [4.916, 6.484, 18.265], [5.53, 10.026, 21.956], [1.94, 2.107, 11.792], [8.641, 8.25, 17.349], [2.003, 8.357, 19.78], [1.095, 2.072, 16.042], [1.276, 7.534, 15.504], [6.365, 1.672, 15.828], [5.521, 5.977, 15.911], [7.247, 4.876, 19.698], [9.489, 4.485, 13.527], [0.489, 8.509, 13.243], [7.261, 10.496, 17.848], [8.779, 2.217, 12.387], [8.759, 1.928, 15.081], [0.531, 4.321, 15.448], [3.268, 5.005, 16.45], [2.274, 9.751, 14.688], [4.1, 9.87, 13.263]]}, "structure_after_r2SCAN": {"cell_angstrom": [10.5, 10.5, 29.0], "elements": "O O O Si O O Si Si O O O O O O Si O O Si Si O O O Si O O Si Si Si Si O O O Si Si O O O O O O O O O Si O Si O O O O O O Si Si Si O Si O Si O Si O O Si O Si Si O O O O O O O Hf O O O Hf O O O Hf O O O O Hf Hf Hf O Hf Hf Hf O Hf Hf O Hf O Hf Hf O O O Hf Hf O O O O O Hf O O O Hf O O O Hf Hf O Hf O Hf Hf O O O O O O O O O Hf O O O O O O O Sr Sr O La O Sr Sr O Sr Sr O O O O O O La", "tags": "00101011101100111000011000001111010101111000110011001100011111110000110021212221121112122211212111211121221221111212221222212111111222112222121211111111111111111", "positions_angstrom": [[1.993, 1.491, 8.818], [4.124, 2.274, 7.421], [0.458, 1.145, 13.197], [9.264, 4.665, 5.897], [8.752, 8.945, 10.048], [5.684, 2.677, 5.39], [5.0, 8.832, 8.939], [3.746, 4.736, 10.767], [8.084, 0.896, 10.143], [8.797, 4.752, 7.451], [7.241, 8.189, 12.182], [0.572, 5.721, 9.517], [2.145, 7.383, 7.881], [10.11, 0.345, 8.573], [5.992, 6.165, 9.166], [8.447, 8.033, 14.455], [3.434, 3.442, 9.76], [0.971, 0.713, 7.81], [4.201, 2.12, 5.815], [4.209, 0.537, 5.453], [8.827, 8.846, 5.906], [4.458, 4.142, 12.084], [8.698, 10.308, 9.153], [0.707, 1.694, 6.528], [6.186, 9.282, 5.886], [2.077, 8.446, 6.648], [9.853, 7.606, 6.216], [4.667, 9.713, 6.274], [5.346, 2.844, 12.564], [2.865, 8.007, 12.237], [7.199, 6.761, 10.072], [6.537, 4.802, 8.533], [0.854, 7.152, 8.846], [7.86, 2.261, 10.928], [7.365, 2.613, 7.52], [4.69, 5.796, 10.044], [4.688, 10.034, 7.862], [3.665, 8.555, 9.732], [-0.062, 6.11, 12.158], [1.121, 8.201, 10.105], [2.392, 10.271, 11.314], [10.065, 7.369, 7.842], [2.804, 2.816, 5.242], [7.881, 3.848, 8.438], [4.322, 1.624, 12.801], [9.366, 1.072, 13.366], [1.689, 9.894, 7.253], [1.978, 3.761, 7.519], [0.329, 3.686, 11.336], [5.511, 7.428, 8.229], [3.549, 8.567, 5.973], [7.71, 10.076, 7.91], [2.525, 8.748, 10.85], [0.725, 5.204, 11.087], [2.926, 2.761, 8.388], [8.186, 3.61, 5.224], [1.425, 3.113, 6.134], [6.14, 9.212, 10.034], [7.658, 9.048, 13.525], [6.351, 9.839, 14.017], [7.36, 8.281, 10.595], [6.314, 2.508, 11.268], [8.808, 10.101, 12.904], [2.19, 8.309, 15.474], [9.304, 6.249, 5.48], [7.235, 2.443, 5.898], [7.643, 9.903, 6.299], [7.726, 0.898, 5.607], [8.375, 3.433, 9.903], [2.372, 5.346, 11.264], [0.268, 4.088, 5.563], [0.856, 7.983, 5.665], [8.595, 4.125, 22.937], [10.324, 7.562, 19.254], [2.051, 2.372, 22.561], [8.237, 4.989, 15.953], [8.593, 0.626, 22.933], [0.579, 9.374, 21.176], [9.966, 7.623, 21.463], [2.216, 0.464, 18.745], [2.153, 8.776, 17.035], [0.577, 2.375, 21.174], [3.821, 7.595, 17.749], [4.842, 9.388, 17.556], [10.252, 4.07, 19.328], [3.302, 9.38, 20.978], [10.324, 9.726, 17.212], [2.052, 9.373, 22.564], [2.052, 5.872, 22.557], [7.302, 5.873, 22.565], [2.556, 2.472, 17.366], [1.189, 2.372, 18.978], [4.718, 7.625, 21.46], [1.005, 9.265, 18.812], [3.346, 7.625, 22.93], [6.474, 9.393, 18.806], [6.441, 5.966, 19.084], [5.104, 4.101, 19.38], [7.298, 2.373, 22.562], [5.066, 7.613, 19.398], [6.5, 2.405, 18.984], [9.074, 4.0, 17.421], [0.903, 0.624, 22.99], [2.617, 5.876, 17.498], [3.346, 4.123, 22.928], [9.965, 0.623, 21.462], [8.965, 0.628, 17.785], [6.154, 7.627, 22.99], [5.828, 2.372, 21.172], [3.66, 0.632, 15.616], [10.284, 0.62, 19.393], [3.698, 7.675, 15.464], [3.866, 0.751, 17.593], [3.304, 5.875, 20.974], [7.451, 7.562, 18.575], [5.83, 5.875, 21.175], [4.713, 0.623, 21.462], [0.905, 4.126, 22.987], [10.699, 5.422, 17.194], [8.553, 9.374, 20.979], [7.301, 9.374, 22.562], [9.964, 4.124, 21.462], [8.596, 7.623, 22.935], [3.807, 4.102, 17.733], [0.905, 7.621, 22.988], [1.156, 5.888, 19.013], [1.69, 5.26, 15.698], [7.543, 0.628, 19.274], [6.231, 3.32, 13.82], [7.83, 2.297, 17.35], [5.175, 2.434, 17.385], [8.552, 5.874, 20.979], [0.58, 5.873, 21.168], [6.154, 4.123, 22.987], [5.085, 0.749, 19.314], [2.276, 4.112, 19.17], [4.717, 4.123, 21.458], [6.152, 0.623, 22.988], [3.299, 2.369, 20.975], [3.344, 0.625, 22.938], [10.408, 2.271, 17.355], [8.55, 2.377, 20.978], [5.218, 5.895, 17.447], [5.832, 9.374, 21.169], [2.003, 2.031, 11.547], [9.06, 7.617, 16.706], [2.326, 7.661, 19.169], [1.255, 1.441, 15.426], [1.127, 7.108, 15.08], [6.499, 1.417, 15.377], [5.713, 5.468, 15.06], [7.572, 4.337, 18.749], [9.345, 4.374, 13.5], [0.272, 8.322, 12.878], [7.541, 9.841, 17.13], [8.655, 2.194, 12.348], [9.009, 1.398, 14.902], [0.782, 3.776, 14.856], [3.547, 4.456, 15.679], [1.822, 9.52, 14.493], [4.002, 9.841, 13.417]]}, "run_times": ["melt and quench of 2 cells with the learned potential PET-MAD, 64 runs (161 atoms): 2,054 to 5,359 s each on 4 vCPUs (AMD EPYC, Intel Xeon).", "r²SCAN relaxation, 128 runs (161 atoms): 134 to 1,491 s each on 16 vCPUs (AMD EPYC, Intel Xeon).", "HSE06 single point, 4 runs (161 atoms): 350 to 534 s each on 16 vCPUs (AMD EPYC)."]}